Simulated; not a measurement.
{"formula": "Cu2HgSiSe4", "space_group": "Pmn2_1", "property": "Raman spectrum", "method": {"name": "harmonic modes at Γ, from force constants, Born charges and Raman tensors by perturbation theory in r²SCAN, with Placzek's formula for a powder's areas at 532 nm and 300 K, off resonance", "program": "The DFT code, with our own scripts for the modes, their symmetries and their areas", "known_error": "In our tests on 40 insulators, half of 110 measured Raman lines were met within 1.4%, and nine in ten within 7%."}, "notes": ["Strongest means of largest area. Widths aren't calculated, and a narrow line may stand taller.", "Only a few kinds of bond are examined in naming a mode's motion, so it may also stretch others.", "The values leave out spin–orbit coupling.", "The remaining notes are on the crystal's structure and ground state.", "r²SCAN puts Cu's and Ag's filled d levels too high, so such a compound's gap is typically 0.6 to 1.1 eV too narrow, and can close."], "caution": "Some of these results are doubtful; see the notes after them.", "structure": {"cell": {"a": 8.035, "b": 6.81, "c": 6.589}, "sites": [["Cu", "4b", 0.2517, 0.1738, 0], ["Hg", "2a", 0, 0.6493, 0.002], ["Si", "2a", 0, 0.3214, 0.4939], ["Se", "2a", 0, 0.2886, 0.8426], ["Se", "2a", 0, 0.6492, 0.4066], ["Se", "4b", 0.2268, 0.1574, 0.3642]], "relaxed_in": "r²SCAN", "starting_structure": "a calculated one from the Materials Project"}, "values": {"lines_allowed_by_symmetry": 45, "strongest_line_cm-1": null, "strongest_line_percent_of_area": null, "strongest_line_efficiency_1e-9_per_cm_per_sr": null, "total_efficiency_1e-9_per_cm_per_sr": null, "lines": [{"frequency_cm-1": 28, "symmetry": "A2", "area_percent_of_strongest": null, "kinetic_energy_and_motion": "Hg 79%, Se 17%"}, {"frequency_cm-1": 32, "symmetry": "B1", "area_percent_of_strongest": null, "kinetic_energy_and_motion": "Hg 51%, Se 25%, Cu 24%"}, {"frequency_cm-1": 35, "symmetry": "A1", "area_percent_of_strongest": null, "kinetic_energy_and_motion": "Hg 77%, Se 18%"}, {"frequency_cm-1": 43, "symmetry": "B2", "area_percent_of_strongest": null, "kinetic_energy_and_motion": "Hg 77%, Se 16%"}, {"frequency_cm-1": 43, "symmetry": "A2", "area_percent_of_strongest": null, "kinetic_energy_and_motion": "Cu 54%, Se 46%"}, {"frequency_cm-1": 51, "symmetry": "A1", "area_percent_of_strongest": null, "kinetic_energy_and_motion": "Hg 47%, Cu 27%, Se 26%"}, {"frequency_cm-1": 55, "symmetry": "B2", "area_percent_of_strongest": null, "kinetic_energy_and_motion": "Hg 56%, Se 26%"}, {"frequency_cm-1": 63, "symmetry": "B1", "area_percent_of_strongest": null, "kinetic_energy_and_motion": "Cu 70%, Se 30%"}, {"frequency_cm-1": 67, "symmetry": "A2", "area_percent_of_strongest": null, "kinetic_energy_and_motion": "Cu 66%, Se 34%"}, {"frequency_cm-1": 74, "symmetry": "A1", "area_percent_of_strongest": null, "kinetic_energy_and_motion": "Se 41%, Cu 34%, Hg 16%"}, {"frequency_cm-1": 83, "symmetry": "A2", "area_percent_of_strongest": null, "kinetic_energy_and_motion": "Cu 67%, Se 28%"}, {"frequency_cm-1": 86, "symmetry": "B2", "area_percent_of_strongest": null, "kinetic_energy_and_motion": "Se 47%, Cu 44%"}, {"frequency_cm-1": 97, "symmetry": "A1", "area_percent_of_strongest": null, "kinetic_energy_and_motion": "Cu 55%, Se 36%"}, {"frequency_cm-1": 97, "symmetry": "B1", "area_percent_of_strongest": null, "kinetic_energy_and_motion": "Cu 58%, Se 34%"}, {"frequency_cm-1": 116, "symmetry": "A2", "area_percent_of_strongest": null, "kinetic_energy_and_motion": "Se 66%, Hg 16%"}, {"frequency_cm-1": 118, "symmetry": "B1", "area_percent_of_strongest": null, "kinetic_energy_and_motion": "Se 47%, Cu 34%, Hg 17%"}, {"frequency_cm-1": 119, "symmetry": "B2", "area_percent_of_strongest": null, "kinetic_energy_and_motion": "Cu 51%, Se 35%"}, {"frequency_cm-1": 126, "symmetry": "B2", "area_percent_of_strongest": null, "kinetic_energy_and_motion": "Cu 67%, Se 29%; stretches Cu–Se"}, {"frequency_cm-1": 142, "symmetry": "A1", "area_percent_of_strongest": null, "kinetic_energy_and_motion": "Cu 46%, Se 43%; stretches Cu–Se"}, {"frequency_cm-1": 147, "symmetry": "A1", "area_percent_of_strongest": null, "kinetic_energy_and_motion": "Cu 58%, Se 35%; stretches Cu–Se"}, {"frequency_cm-1": 150, "symmetry": "A2", "area_percent_of_strongest": null, "kinetic_energy_and_motion": "Se 93%"}, {"frequency_cm-1": 150, "symmetry": "A1", "area_percent_of_strongest": null, "kinetic_energy_and_motion": "Se 83%"}, {"frequency_cm-1": 152, "symmetry": "B2", "area_percent_of_strongest": null, "kinetic_energy_and_motion": "Se 59%, Cu 27%"}, {"frequency_cm-1": 165, "symmetry": "B1", "area_percent_of_strongest": null, "kinetic_energy_and_motion": "Se 76%, Cu 22%; stretches Cu–Se"}, {"frequency_cm-1": 166, "symmetry": "B2", "area_percent_of_strongest": null, "kinetic_energy_and_motion": "Se 68%, Cu 32%; stretches Cu–Se"}, {"frequency_cm-1": 170, "symmetry": "A1", "area_percent_of_strongest": null, "kinetic_energy_and_motion": "Se 89%"}, {"frequency_cm-1": 171, "symmetry": "B1", "area_percent_of_strongest": null, "kinetic_energy_and_motion": "Se 90%; stretches Cu–Se"}, {"frequency_cm-1": 176, "symmetry": "A2", "area_percent_of_strongest": null, "kinetic_energy_and_motion": "Se 59%, Cu 41%; stretches Cu–Se"}, {"frequency_cm-1": 176, "symmetry": "B2", "area_percent_of_strongest": null, "kinetic_energy_and_motion": "Se 76%, Cu 16%"}, {"frequency_cm-1": 179, "symmetry": "B2", "area_percent_of_strongest": null, "kinetic_energy_and_motion": "Se 83%"}, {"frequency_cm-1": 185, "symmetry": "A1", "area_percent_of_strongest": null, "kinetic_energy_and_motion": "Se 76%, Cu 17%; stretches Cu–Se"}, {"frequency_cm-1": 190, "symmetry": "B2", "area_percent_of_strongest": null, "kinetic_energy_and_motion": "Se 85%; stretches Cu–Se"}, {"frequency_cm-1": 192, "symmetry": "B1", "area_percent_of_strongest": null, "kinetic_energy_and_motion": "Se 65%, Cu 35%; stretches Cu–Se"}, {"frequency_cm-1": 195, "symmetry": "A2", "area_percent_of_strongest": null, "kinetic_energy_and_motion": "Se 74%, Cu 25%; stretches Cu–Se"}, {"frequency_cm-1": 196, "symmetry": "A1", "area_percent_of_strongest": null, "kinetic_energy_and_motion": "Se 74%, Cu 24%; stretches Cu–Se"}, {"frequency_cm-1": 202, "symmetry": "A2", "area_percent_of_strongest": null, "kinetic_energy_and_motion": "Se 66%, Cu 34%; stretches Cu–Se"}, {"frequency_cm-1": 204, "symmetry": "B1", "area_percent_of_strongest": null, "kinetic_energy_and_motion": "Se 69%, Cu 30%; stretches Cu–Se"}, {"frequency_cm-1": 212, "symmetry": "B2", "area_percent_of_strongest": null, "kinetic_energy_and_motion": "Se 97%"}, {"frequency_cm-1": 213, "symmetry": "A1", "area_percent_of_strongest": null, "kinetic_energy_and_motion": "Se 100%"}, {"frequency_cm-1": 378, "symmetry": "A1", "area_percent_of_strongest": null, "kinetic_energy_and_motion": "Si 83%, Se 17%; stretches Si–Se"}, {"frequency_cm-1": 379, "symmetry": "B1", "area_percent_of_strongest": null, "kinetic_energy_and_motion": "Si 83%, Se 17%; stretches Si–Se"}, {"frequency_cm-1": 383, "symmetry": "A2", "area_percent_of_strongest": null, "kinetic_energy_and_motion": "Si 83%, Se 17%; stretches Si–Se"}, {"frequency_cm-1": 392, "symmetry": "A1", "area_percent_of_strongest": null, "kinetic_energy_and_motion": "Si 83%, Se 16%; stretches Si–Se"}, {"frequency_cm-1": 393, "symmetry": "B2", "area_percent_of_strongest": null, "kinetic_energy_and_motion": "Si 85%; stretches Si–Se"}, {"frequency_cm-1": 410, "symmetry": "B2", "area_percent_of_strongest": null, "kinetic_energy_and_motion": "Si 83%, Se 16%; stretches Si–Se"}], "optical_modes_by_where_symmetry_allows_them": {"Raman": "10A2", "Raman and infrared": "13A1 + 9B1 + 13B2"}, "mean_electronic_permittivity": 10.5}, "ground_state": {"method": "r²SCAN", "program": "dft", "energy_above_hull_meV_per_atom": 0, "magnetic_order": "none"}, "notes_on_the_results": {"notes": ["In r²SCAN the least direct gap is only 0.30 eV, under our limit of 0.7 eV, below which a response of third order depends strongly on the gap, and may not be converged. So the lines' areas are unsettled, and nothing that rests on them counts as a value.", "Its lines under 50 cm⁻¹ aren't counted among the strongest, in the shares or in the efficiencies. They lie close to the laser's own line, and their areas go nearly as the inverse square of an unsure frequency. As calculated, and in percent of the strongest line above 50 cm⁻¹, those areas are 11 at 28, 4 at 32, 45 at 35, 2 at 43 and under 1 at 43 cm⁻¹.", "By the unsettled areas, the line of largest area above 50 cm⁻¹, at 150 cm⁻¹ and of symmetry A1, has an efficiency of 11989 × 10⁻⁹ per cm and steradian, and 21% of the area of all the transverse lines above 50 cm⁻¹. Together, they have 58249 × 10⁻⁹ per cm and steradian.", "The line at 213 cm⁻¹ is 97% as strong as the strongest, so a small error could make them change places.", "In the vibration at 150 cm⁻¹, with the largest move of an atom taken as 0.1 Å, the first-order changes of length include −0.02 to +0.04 Å for Cu–Se (2.40 to 2.43 Å long, and changing most at 2.41) and −0.12 to 0.00 Å for Hg–Se (2.67 to 2.72 Å long, and changing most at 2.67).", "For the three strongest lines above 50 cm⁻¹ by the unsettled areas, the sites with at least 15% of the kinetic energy are: Se1 (65%) in the A1 line at 150 cm⁻¹; Se3 (47%), Se1 (26%) and Se2 (26%) in the A1 line at 213 cm⁻¹; Se3 (54%) and Cu (24%) in the A1 line at 196 cm⁻¹. An element's sites are numbered in the structure's order.", "With a least direct gap of only 0.30 eV in r²SCAN, the Raman strengths are rough, and in our test a gap of 1.2 eV gave ZnO the wrong strongest line. They grow fast as a gap narrows, so any error in the gap shows in them, and a laser of 2.33 eV that is near the real gap, or above it, gives other strengths, by resonance.", "Polar modes are given at their transverse frequencies, with only the Raman area that is scattered within about 15 cm⁻¹ of those. Their longitudinal and oblique waves scatter at other frequencies, up to 417 cm⁻¹, and are left out of the lines, the total and the shares.", "A separate calculation of its harmonic spectrum, by frozen waves, found no imaginary mode at its own wavevectors."]}, "run_times": {"this_property": ["r²SCAN DFPT Γ-point phonons, permittivity and Born charges with their ground state (16 atoms, 120 k-points, further k-points of its own for the field's response): 7.8 min on 16 vCPUs (AMD EPYC).", "r²SCAN DFPT Raman tensors and χ⁽²⁾ with their ground state (16 atoms, 48 k-points, 392-point k-mesh for the density and further k-points of its own for the field's response): 70 min on 16 vCPUs (AMD EPYC).", "Together these used 21 vCPU-hours."]}}